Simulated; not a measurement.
{"step": "Mo(PF3)3* → Mo(PF3)2* + PF3*", "face": "Mo(110)", "about": "Part of a network of reactions for the thermal atomic layer deposition of Mo on itself. The slab was cut from the crystal at rev-vdW-DF2's lattice (a = 3.149 Å), and is 6.7 Å thick, with its lowest 50% of atoms held. In rev-vdW-DF2's tests of this slab with Cl, CO and an adatom, a finer k-mesh than the energies' moved an energy of adsorption by up to 0.03 eV (1.5%), a wider cell (where the site was the same) by 0.02 eV (0.8%), and more held layers by 0.02 eV (0.9%), where the percentages are of those energies' mean size. ", "method": "Plane-wave PAW DFT in our DFT code. rev-vdW-DF2 made the structures and vibrations, from starts that learned potentials proposed, and r²SCAN+rVV10, optB88-vdW and RPBE are single points on those structures. optB88-vdW is close kin to rev-vdW-DF2, so their agreement shows little, and RPBE has no dispersion, so it binds large fragments too weakly. A star marks what is adsorbed. Each fragment is alone in its cell on a clean face, where a film that grows is crowded and rough. Energies are electronic, with no zero-point energy unless they say so. The slab is Mo100, with its lowest 50 atoms held, in a cell of 1.75 nm² by 25 Å, with a dipole correction. Its k-mesh is 2×2 shifted for structures and 3×3 for energies, which are extrapolated from a Gaussian smearing of 0.2 eV. Each energy had a search for lower electronic states. rev-vdW-DF2's also tested for a magnet, and the other methods have spin only where it found one. Wavenumbers are with the slab held still, so by the reduced mass the stretch of a bond to one of its atoms is too low, by up to about half where that atom is much the lighter. Reactants and products are each at their lowest found, and apart, from runs that aren't among those timed here. Atoms count as bonded within 1.22 times the sum of their covalent radii plus 0.1 Å, and hollows of different stacking aren't told apart.", "search": "The learned potential PET-MAD began 18 scans and 40 guesses with the bonds half made, and refined the lowest, which it also tried at 24 other places. Another learned potential climbed from 32 copies of the lowest tops. DFT tried 3 of the lowest paths, and a lower one may exist. Moves between sites and conformers are taken to be faster than the step. One calculator jumped between all these structures, which is the likely cause of any warning on its trajectory's energy.", "known_errors": ["Against 15 barriers of small molecules on Ru, Rh, Ir and NiAl, derived from measurements (three are those of functionals that match molecular beams, one of them RPBE), the mean absolute error was 0.41 eV (46% of the mean size) in rev-vdW-DF2, 0.50 (55%) in r²SCAN+rVV10, 0.35 (39%) in optB88-vdW and 0.16 (18%) in RPBE. On average rev-vdW-DF2 put the 7 from the gas 0.56 eV (77%) too low, the 5 splittings on the surface 0.29 eV (31%) too low and the 3 recombinations 0.28 eV (22%) too high. In rev-vdW-DF2, 29 differences between them of over 0.2 eV (0.87 on average) were 58% off, and 86% had the right sign. So rev-vdW-DF2 missed our pass mark (0.2 eV and 25%, with differences under 50% off and 85% right in sign). RPBE met it. Trends between faces are barely tested. No measured case had a halogen, a precursor or a large ligand, or was on Mo or a silicide.", "In all 26 whole reactions that were checked against tabulated enthalpies (of metal halides, carbonyls and RuO₄), all four methods put the way from the gaseous precursor to the film too far uphill, by a mean 1.6 to 1.9 eV a molecule (47% to 57% of the mean size). Their spread doesn't show this error, and how it's shared among the steps is unknown.", "A random 162 steps were searched again on PET-MAD alone, about three times as hard and from another seed. In rev-vdW-DF2 its top was over 0.1 eV lower (about 14% of a typical barrier) in 24, and that much higher in 11. Only 10 of the lower ones were converged saddles that lead to the products, and those were at most 0.5 eV lower.", "As a test of the program alone, VASP made r²SCAN+rVV10 single points on the same structures for 1099 steps of smaller fragments without spin. Its barriers differed from our DFT code's by a mean 0.004 eV (0.6% of their mean size), and by at most 0.03."], "outcome": "The top is a saddle that was converged on DFT's forces, with a negative curvature along its mode. DFT relaxations from its two sides gave the structures before and after it. Those could stop at 0.05 eV/Å, so either may be a shelf and no true minimum. The saddle's mode hardly changes the reacting Mo–F distance, so it's mainly another motion, such as a turn, a slide or an approach to the slab.", "top_above_the_reactants_eV": {"rev-vdW-DF2": 0.37, "r²SCAN+rVV10": 0.5, "optB88-vdW": 0.33, "RPBE": 0.15, "range": "0.35 eV, 104% of their mean size (0.17 eV without RPBE)"}, "reaction_energy_eV": {"rev-vdW-DF2": -0.95, "r²SCAN+rVV10": -1.05, "optB88-vdW": -0.91, "RPBE": -1.03, "range": "0.14 eV, 14% of their mean size (0.14 eV without RPBE)", "signs": "agree"}, "rates": {"about": "By transition-state theory, at kT/h over the highest in free energy of the top and the two sides, with no tunnelling, diffusion or count of equivalent paths. Where two fragments meet, a constant is per site, and is to be multiplied by both coverages. The adsorbate's atoms vibrate harmonically on a rigid slab, with imaginary modes and those under 50 cm⁻¹ raised to that, which understates the entropy of what is loosely bound.", "°C": [200, 300, 400], "forward": {"rev-vdW-DF2_zero_point_change_to_the_top_eV": 0.0, "rev-vdW-DF2_prefactor_over_the_top_at_300_°C_per_s": "1.1e+13", "log10_rate_constant_per_s": {"rev-vdW-DF2": [9.1, 9.8, 10.3], "r²SCAN+rVV10": [7.7, 8.6, 9.3], "optB88-vdW": [9.6, 10.2, 10.6], "RPBE": [11.4, 11.7, 11.9], "range": [3.7, 3.1, 2.6], "range_without_RPBE": [1.9, 1.6, 1.3]}}, "backward": {"rev-vdW-DF2_zero_point_change_to_the_top_eV": 0.01, "rev-vdW-DF2_prefactor_over_the_top_at_300_°C_per_s": "7.4e+12", "log10_rate_constant_per_s": {"rev-vdW-DF2": [-1.3, 1.2, 2.9], "r²SCAN+rVV10": [-3.7, -0.8, 1.2], "optB88-vdW": [-0.3, 2.0, 3.6], "RPBE": [0.2, 2.5, 4.0], "range": [3.9, 3.3, 2.8], "range_without_RPBE": [3.4, 2.8, 2.4]}}}, "in_rev-vdW-DF2": {"apart": {"Mo(PF3)3*": "Mo to 4 Mo; F to 1 Mo (×2); P to 1 Mo", "Mo(PF3)2*": "Mo to 4 Mo; P to 1 Mo (×2)", "PF3*": "F to 1 Mo; P to 2 Mo"}, "along_the_path": {"before": {"eV_against_the_top_on_the_structures_mesh": -0.11, "parting_Mo1–F9_Å": 2.48, "bonded": "Mo to 3 Mo; P to 1 Mo; P to 3 Mo; F to 1 Mo; P to 2 Mo"}, "top": {"eV_against_the_top_on_the_structures_mesh": 0.0, "parting_Mo1–F9_Å": 3.57, "bonded": "Mo to 4 Mo; P to 1 Mo (×2)"}, "after": {"eV_against_the_top_on_the_structures_mesh": -0.99, "parting_Mo1–F9_Å": 4.49, "bonded": "Mo to 4 Mo; P to 2 Mo; P to 1 Mo (×2)"}}, "at_the_top": {"bonds_to_the_slab_Å": {"Mo1–Mo(s)": [2.38, 2.42, 3.02, 3.31], "P7–Mo(s)": [2.36], "P11–Mo(s)": [2.3]}, "own_bonds_Å": {"Mo1–P3": 2.41, "F2–P3": 1.59, "P3–F4": 1.59, "P3–F5": 1.58, "F6–P7": 1.59, "P7–F8": 1.6, "P7–F9": 1.6, "Mo1–F10": 2.34, "Mo1–P11": 3.03, "F10–P11": 1.7, "P11–F12": 1.6, "P11–F13": 1.59}, "bader_charge_e": -0.75, "bader_charges_e": {"Mo1": 0.37, "F2": -0.82, "P3": 2.17, "F4": -0.79, "F5": -0.81, "F6": -0.81, "P7": 2.09, "F8": -0.82, "F9": -0.81, "F10": -0.79, "P11": 1.85, "F12": -0.81, "F13": -0.8}, "work_function_eV": {"clean": 4.84, "with_it": 5.18}, "d_band_centre_of_the_bonded_atoms_when_clean_eV": -0.2, "largest_move_of_a_slab_atom_Å": 0.12, "wavenumbers_cm-1": "20i 22 23 31 31 34 43 46 49 93 120 132 170 171 176 177 182 183 196 215 232 319 328 334 336 344 345 460 469 474 547 747 750 758 767 772 784 800 806", "structure_Å": "Mo1 0.00 0.00 1.93; F2 -0.09 -3.32 3.17; P3 -0.63 -1.84 3.35; F4 -0.29 -1.71 4.90; F5 -2.17 -2.19 3.52; F6 5.32 -0.40 3.30; P7 3.99 -0.41 2.42; F8 3.33 -1.68 3.12; F9 3.22 0.68 3.30; F10 0.07 1.76 3.47; P11 0.48 2.96 2.34; F12 -0.53 4.00 3.02; F13 1.75 3.43 3.16; Mo(s) 1.51 -0.20 0.05; Mo(s) 0.52 2.37 0.12; Mo(s) -1.41 -0.23 0.01; Mo(s) -0.38 -2.71 0.07; Mo(s) 4.18 -0.23 0.08"}}, "notes": ["Whatever has over nine atoms other than H is in a wider cell than the rest. Each energy is taken against its own cell's clean slab."], "run_times": ["a search for a fragment's poses with the learned potential PET-MAD (113 atoms): 1,381 s on 16 vCPUs (AMD EPYC).", "a search for a step's saddles with the learned potential PET-MAD (113 atoms): 3,176 s on 16 vCPUs (AMD EPYC).", "rev-vdW-DF2 search for a saddle and its ends in our DFT code, with the learned potential PET-MAD choosing the steps, 2 runs (113 atoms): 2,511 to 14,120 s each on 16 vCPUs (AMD EPYC).", "rev-vdW-DF2 relaxation of a slab in our DFT code (100 atoms): 112 s on 16 vCPUs (AMD EPYC).", "rev-vdW-DF2 single point on a slab in our DFT code, with a search for lower electronic states, 2 runs (100 atoms): 64 to 610 s each on 16 vCPUs (AMD EPYC).", "r²SCAN+rVV10 single point on a slab in our DFT code, with a search for lower electronic states, 2 runs (100 to 113 atoms): 253 to 539 s each on 16 vCPUs (AMD EPYC).", "optB88-vdW single point on a slab in our DFT code, with a search for lower electronic states, 2 runs (100 to 113 atoms): 78 to 188 s each on 16 vCPUs (AMD EPYC).", "RPBE single point on a slab in our DFT code, with a search for lower electronic states, 2 runs (100 to 113 atoms): 63 to 137 s each on 16 vCPUs (AMD EPYC).", "searches for saddles and their ends with a learned potential, and not DFT (113 atoms): 41 s on one shared H100.", "a run of our DFT code that needed more memory (113 atoms): 871 s on 16 vCPUs (AMD EPYC).", "rev-vdW-DF2 single point on a slab in our DFT code, with a search for lower electronic states (113 atoms): 430 s on 32 vCPUs (Intel Xeon).", "rev-vdW-DF2 force constants of an adsorbate by finite differences in our DFT code, 3 runs (113 atoms): 1,186 to 1,384 s each on 16 vCPUs (AMD EPYC)."]}